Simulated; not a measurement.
{"material": "amorphous SiO₂/largely crystalline HfO₂ with an oxide layer of 75% Y and 25% Lu", "family": "dipole layers between amorphous silica and largely crystalline hafnia", "design": {"dopant": "Y", "codopant": "Lu", "share": 25}, "added_cations_1e14_per_cm2": {"Lu": 1.81, "Y": 5.44}, "method": "Learned potentials made this structure. NEP89 quenched the two films, and PET-MAD relaxed them, and then, with every mass set to 25 u, melted the middle of the stack at 5000 K, held it at 3200 K for 4.5 ps, cooled it to 1400 K in 9 ps and then to 100 K, and relaxed it. r²SCAN at 500 eV (PAW, Γ point, dipole correction) then relaxed it for up to 12 steps, towards 0.12 eV/Å. Atoms tagged 0 stayed where the potentials put them, and those tagged 2 moved as one body. The undoped stacks' and crystalline oxides' values were calculated beforehand in the DFT code, with the same PAW files. A threshold shift is the vacuum step of a blank, which is the same stack with a layer of HfO₂, less this stack's.", "check_against_measurements": "This method missed its check: for six elements, differences between mean shifts were 0.32 V off, where 0.25 was allowed and predicting no change gives 0.44. That supports a large change's direction, and not its size. The other quantities are unchecked. No measured shift was compared for Lu. Measured with Y alone, in other stacks: −0.14 V for 0.1 nm of its oxide, and −0.22 V for 0.7 nm (Zheng et al., IEEE Transactions on Electron Devices, 2022).", "limits": "There is no silicon channel, gate metal or fixed charge, and the layer was put at the interface by hand. The potentials have no explicit long-range electrostatics. PET-MAD's energies favour large dipoles more than r²SCAN's do, so it probably exaggerates differences between layers. The slab's free faces can set its gap. The melt's height is fixed by an assumed volume for each oxide, which the added thickness mostly repeats.", "note": "This is one small glass. Its step scatters from glass to glass by 0.6 to 1.2 V, depending on the layer, so only the mean of many is a prediction. A state's shares are as the DFT code divides it among the atoms, and another division would give other shares.", "zero_of_the_shifts": "The blank only adds HfO₂ to HfO₂, which should shift nothing, yet its vacuum step lies 0.26 ± 0.05 V from that of the stack with no layer, for an unknown cause. So the zero of these shifts is unsure by about that much, and those from the blank were mostly more negative than the measured ones.", "threshold_shift_of_all_cells_V": {"mean": -0.288, "standard_error": 0.077, "cells": 128, "mean_from_the_stack_with_no_layer": -0.024}, "r2SCAN": {"vacuum_step_hafnia_less_silica_eV": -0.994, "slab_gap_eV": 3.998, "highest_filled_state_shares": {"Si": 0.0, "O": 0.95, "Hf": 0.04, "Y": 0.01, "Lu": 0.0}, "lowest_empty_state_shares": {"Si": 0.03, "O": 0.55, "Hf": 0.05, "Y": 0.17, "Lu": 0.2}, "threshold_shift_V": -0.486, "largest_force_left_eV_per_angstrom": 0.078, "dopants": {"Lu": {"effective_coordination_number": 4.49, "oxygen_bond_angstrom": 2.17, "share_of_its_oxygens_on_Si": 0.75, "share_of_its_oxygens_on_Hf": 0.12}, "Y": {"effective_coordination_number": 5.57, "oxygen_bond_angstrom": 2.265, "share_of_its_oxygens_on_Si": 0.32, "share_of_its_oxygens_on_Hf": 0.64}}, "Si_O_Si_bridges": 42, "oxygens_on_one_Si": 12, "O_O_bonds": 0}, "structure_from_the_learned_potentials": {"cell_angstrom": [10.5, 10.5, 29.0], "elements": "Si O Si O O O O O O Si O O Si O O O Si O O O Si O O O Si O O O O O Si O Si Si Si Si Si Si O O O O O Si Si O O O Si O O Si O Si Si O O Si O Si O O O O Si O O O O O Si O O Hf O O O O O O O O Hf Hf O Hf O O Hf O O O O O O O O O Hf Hf Hf Hf Hf Hf Hf O Hf O O O O O Hf Hf Hf Hf O O O Hf O O O Hf O O O Hf O O O O O Hf Hf O O O O Hf O Hf O O O Y O O Lu O O Y O Y Lu Y O O O O O Y Y O", "tags": "00101001100001000111111100000101000011100011011011010110011001000110111021122122111211212121211222121211122111121121221122221122221212211212122111111111111111111111", "positions_angstrom": [[4.132, 8.754, 5.806], [2.688, 8.373, 5.105], [8.549, 10.448, 12.591], [7.721, 10.191, 6.168], [7.701, 0.149, 13.967], [3.812, 10.216, 6.414], [1.936, 1.716, 5.925], [3.937, 3.241, 9.951], [3.079, 1.174, 15.473], [5.612, 3.394, 6.518], [0.353, 2.418, 8.015], [10.269, 0.332, 6.521], [8.254, 7.881, 8.342], [9.224, 2.765, 10.226], [8.756, 3.938, 7.777], [3.432, 5.638, 8.225], [9.342, 2.672, 8.608], [1.573, 2.172, 10.292], [0.899, 4.665, 12.172], [6.54, 2.817, 10.46], [3.294, 7.838, 11.47], [5.622, 5.216, 10.442], [7.821, 0.718, 11.332], [3.325, 7.83, 9.842], [0.407, 1.832, 6.476], [3.043, 1.366, 8.194], [9.001, 9.326, 8.325], [4.945, 4.82, 6.095], [0.233, 7.231, 5.426], [1.357, 6.144, 9.763], [9.237, 6.753, 5.864], [2.686, 9.248, 11.886], [8.638, 3.799, 6.15], [2.546, 6.866, 8.85], [3.883, 5.871, 6.67], [1.753, 7.31, 5.952], [0.948, 6.048, 11.334], [5.16, 5.221, 14.767], [4.163, 10.397, 13.522], [9.83, 2.774, 5.649], [2.514, 5.866, 5.774], [5.71, 3.415, 8.122], [8.27, 3.015, 12.545], [3.181, 0.26, 12.233], [7.04, 8.724, 5.948], [5.399, 5.239, 13.142], [8.605, 8.87, 12.161], [8.46, 1.379, 8.13], [5.442, 3.735, 9.709], [3.781, 0.824, 10.825], [4.424, 7.41, 6.694], [8.531, 7.444, 11.416], [5.634, 8.903, 5.144], [5.795, 6.089, 11.829], [7.882, 2.329, 11.162], [9.16, 6.843, 7.487], [8.917, 5.226, 5.437], [3.042, 1.88, 9.77], [8.073, 7.459, 9.863], [3.354, 1.25, 6.626], [6.888, 8.104, 7.47], [9.999, 6.766, 11.57], [7.098, 3.296, 5.853], [4.581, 2.198, 6.114], [8.854, 0.055, 7.28], [2.053, 1.252, 12.812], [1.896, 9.465, 14.926], [1.863, 7.658, 7.571], [7.341, 6.562, 12.097], [4.804, 7.397, 11.866], [3.381, 10.154, 14.959], [8.114, 7.74, 5.202], [9.194, 1.515, 23.841], [6.591, 1.26, 18.492], [8.05, 5.033, 20.235], [6.385, 1.513, 23.891], [9.195, 5.017, 23.839], [8.094, 8.547, 20.29], [1.455, 3.264, 22.08], [3.95, 8.514, 23.842], [5.581, 9.762, 18.527], [0.802, 5.406, 16.354], [5.455, 8.291, 17.101], [10.489, 10.262, 23.468], [7.059, 8.694, 16.16], [4.221, 3.114, 19.731], [3.945, 1.52, 23.837], [5.394, 1.46, 20.158], [7.822, 1.514, 22.368], [8.442, 4.693, 15.269], [3.986, 6.763, 21.883], [3.574, 4.971, 15.059], [9.201, 8.516, 23.842], [2.951, 3.555, 17.98], [5.877, 6.433, 15.596], [3.942, 5.017, 23.843], [6.384, 5.013, 23.893], [3.98, 3.271, 21.882], [6.784, 4.958, 18.679], [5.239, 6.764, 23.468], [9.308, 10.185, 19.732], [2.574, 5.015, 22.366], [9.497, 3.142, 19.727], [9.212, 6.905, 19.665], [3.98, 6.595, 19.758], [6.705, 3.264, 22.079], [10.492, 6.764, 23.464], [0.704, 0.615, 16.933], [8.066, 1.544, 20.148], [3.432, 8.456, 20.284], [10.299, 8.508, 18.955], [9.231, 3.263, 21.885], [1.624, 5.119, 18.268], [8.263, 10.34, 15.994], [7.822, 5.014, 22.368], [3.968, 10.364, 19.722], [9.234, 10.263, 21.884], [1.135, 5.015, 23.89], [5.52, 6.727, 18.397], [1.745, 1.51, 18.381], [1.135, 1.513, 23.895], [6.391, 8.516, 23.894], [6.708, 10.263, 22.076], [5.234, 3.264, 23.466], [5.737, 3.244, 18.198], [2.25, 10.043, 18.661], [6.71, 6.766, 22.082], [5.242, 10.262, 23.466], [1.458, 10.265, 22.08], [3.985, 10.261, 21.885], [0.047, 5.4, 19.499], [9.235, 6.766, 21.882], [0.084, 1.29, 19.717], [2.577, 8.515, 22.368], [2.571, 1.515, 22.369], [2.736, 1.637, 20.286], [2.742, 4.979, 20.169], [1.461, 6.766, 22.074], [3.947, 1.352, 18.15], [10.485, 3.263, 23.468], [0.48, 3.244, 18.273], [7.826, 8.514, 22.369], [1.142, 8.513, 23.891], [8.268, 0.076, 18.053], [4.13, 9.172, 15.998], [7.481, 2.658, 14.526], [5.3, 4.888, 20.053], [8.287, 3.412, 18.166], [0.481, 2.52, 11.958], [10.002, 0.641, 12.799], [9.166, 1.665, 15.545], [4.368, 2.612, 16.412], [0.798, 3.166, 14.547], [8.234, 6.814, 15.792], [1.631, 5.027, 14.367], [1.171, 8.93, 17.117], [8.198, 6.411, 17.942], [9.636, 8.853, 15.888], [6.504, 1.266, 16.411], [2.211, 6.776, 12.132], [2.671, 6.827, 18.163], [0.776, 0.92, 14.712], [9.879, 3.587, 16.377], [5.774, 3.775, 15.201]]}, "structure_after_r2SCAN": {"cell_angstrom": [10.5, 10.5, 29.0], "elements": "Si O Si O O O O O O Si O O Si O O O Si O O O Si O O O Si O O O O O Si O Si Si Si Si Si Si O O O O O Si Si O O O Si O O Si O Si Si O O Si O Si O O O O Si O O O O O Si O O Hf O O O O O O O O Hf Hf O Hf O O Hf O O O O O O O O O Hf Hf Hf Hf Hf Hf Hf O Hf O O O O O Hf Hf Hf Hf O O O Hf O O O Hf O O O Hf O O O O O Hf Hf O O O O Hf O Hf O O O Y O O Lu O O Y O Y Lu Y O O O O O Y Y O", "tags": "00101001100001000111111100000101000011100011011011010110011001000110111021122122111211212121211222121211122111121121221122221122221212211212122111111111111111111111", "positions_angstrom": [[4.132, 8.754, 5.806], [2.688, 8.373, 5.105], [8.598, 10.359, 12.473], [7.721, 10.191, 6.168], [7.766, 0.018, 13.858], [3.812, 10.216, 6.414], [1.936, 1.716, 5.925], [3.97, 3.226, 9.973], [3.088, 0.931, 15.467], [5.612, 3.394, 6.518], [0.353, 2.418, 8.015], [10.269, 0.332, 6.521], [8.254, 7.881, 8.342], [9.251, 2.756, 10.214], [8.756, 3.938, 7.777], [3.432, 5.638, 8.225], [9.342, 2.672, 8.608], [1.608, 2.156, 10.298], [0.946, 4.609, 12.115], [6.574, 2.815, 10.47], [3.336, 7.801, 11.446], [5.66, 5.227, 10.356], [7.853, 0.661, 11.242], [3.366, 7.808, 9.821], [0.407, 1.832, 6.476], [3.043, 1.366, 8.194], [9.001, 9.326, 8.325], [4.945, 4.82, 6.095], [0.233, 7.231, 5.426], [1.359, 6.133, 9.738], [9.237, 6.753, 5.864], [2.735, 9.212, 11.845], [8.638, 3.799, 6.15], [2.546, 6.866, 8.85], [3.883, 5.871, 6.67], [1.753, 7.31, 5.952], [0.976, 6.006, 11.307], [5.229, 5.025, 14.625], [4.266, 10.35, 13.446], [9.83, 2.774, 5.649], [2.514, 5.866, 5.774], [5.71, 3.415, 8.122], [8.367, 2.889, 12.524], [3.262, 0.213, 12.174], [7.04, 8.724, 5.948], [5.368, 5.123, 12.998], [8.648, 8.792, 12.055], [8.46, 1.379, 8.13], [5.467, 3.721, 9.704], [3.841, 0.792, 10.77], [4.424, 7.41, 6.694], [8.546, 7.353, 11.371], [5.634, 8.903, 5.144], [5.816, 6.049, 11.767], [7.921, 2.279, 11.127], [9.16, 6.843, 7.487], [8.917, 5.226, 5.437], [3.07, 1.871, 9.767], [8.059, 7.387, 9.834], [3.354, 1.25, 6.626], [6.888, 8.104, 7.47], [10.005, 6.671, 11.537], [7.098, 3.296, 5.853], [4.581, 2.198, 6.114], [8.854, 0.055, 7.28], [2.126, 1.175, 12.767], [2.019, 9.236, 14.747], [1.863, 7.658, 7.571], [7.364, 6.49, 12.088], [4.846, 7.366, 11.843], [3.476, 9.96, 14.85], [8.114, 7.74, 5.202], [9.363, 1.243, 23.625], [6.752, 1.039, 18.304], [8.189, 4.782, 20.026], [6.554, 1.241, 23.675], [9.364, 4.746, 23.623], [8.258, 8.271, 20.073], [1.624, 2.992, 21.864], [4.12, 8.242, 23.626], [5.75, 9.516, 18.327], [0.872, 5.224, 16.212], [5.597, 8.055, 16.91], [10.658, 9.99, 23.252], [7.191, 8.47, 15.97], [4.359, 2.854, 19.521], [4.114, 1.248, 23.621], [5.565, 1.224, 19.968], [7.992, 1.243, 22.152], [8.493, 4.452, 15.152], [4.155, 6.491, 21.666], [3.657, 4.825, 14.99], [9.37, 8.244, 23.626], [3.086, 3.291, 17.768], [5.995, 6.203, 15.448], [4.111, 4.746, 23.627], [6.553, 4.741, 23.677], [4.149, 2.999, 21.666], [6.916, 4.714, 18.49], [5.408, 6.492, 23.252], [9.471, 9.905, 19.519], [2.743, 4.743, 22.15], [9.659, 2.849, 19.525], [9.361, 6.627, 19.464], [4.123, 6.34, 19.545], [6.874, 2.993, 21.863], [10.661, 6.492, 23.248], [0.733, 0.244, 16.804], [8.238, 1.265, 19.952], [3.602, 8.196, 20.062], [10.462, 8.224, 18.756], [9.4, 2.991, 21.669], [1.763, 4.835, 18.104], [8.443, 10.07, 15.841], [7.991, 4.743, 22.152], [4.151, 10.105, 19.516], [9.403, 9.991, 21.668], [1.305, 4.743, 23.674], [5.67, 6.498, 18.213], [1.895, 1.192, 18.141], [1.304, 1.241, 23.679], [6.56, 8.244, 23.678], [6.878, 9.991, 21.86], [5.404, 2.993, 23.25], [5.873, 3.014, 17.99], [2.468, 9.756, 18.396], [6.879, 6.494, 21.866], [5.411, 9.991, 23.25], [1.628, 9.993, 21.864], [4.154, 9.989, 21.669], [0.182, 5.093, 19.315], [9.404, 6.494, 21.666], [0.253, 0.998, 19.506], [2.747, 8.244, 22.152], [2.74, 1.243, 22.153], [2.879, 1.363, 20.059], [2.888, 4.708, 19.952], [1.63, 6.494, 21.858], [4.141, 1.11, 17.979], [10.654, 2.991, 23.252], [0.632, 2.956, 18.056], [7.996, 8.243, 22.153], [1.311, 8.241, 23.675], [8.401, -0.193, 17.863], [4.263, 8.953, 15.828], [7.553, 2.392, 14.466], [5.441, 4.638, 19.85], [8.416, 3.121, 17.994], [0.494, 2.447, 11.979], [10.064, 0.509, 12.681], [9.308, 1.434, 15.433], [4.501, 2.371, 16.247], [0.868, 2.98, 14.387], [8.347, 6.576, 15.597], [1.722, 4.853, 14.265], [1.329, 8.595, 16.938], [8.343, 6.146, 17.743], [9.764, 8.561, 15.654], [6.624, 1.055, 16.237], [2.242, 6.739, 12.091], [2.786, 6.562, 17.97], [0.855, 0.676, 14.6], [9.972, 3.384, 16.218], [5.821, 3.548, 14.957]]}, "run_times": ["melt and quench of 2 cells with the learned potential PET-MAD, 64 runs (164 atoms): 2,551 to 5,134 s each on 4 vCPUs (AMD EPYC, Intel Xeon).", "r²SCAN relaxation, 128 runs (164 atoms): 140 to 786 s each on 16 vCPUs (AMD EPYC, Intel Xeon).", "HSE06 single point, 4 runs (164 atoms): 558 to 772 s each on 16 vCPUs (AMD EPYC)."]}